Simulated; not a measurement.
{"material": "amorphous SiO₂/largely crystalline HfO₂ with an oxide layer of 50% Li and 50% Sn, at 3.6×10¹⁴ cations/cm²", "family": "thinner and thicker dipole layers between amorphous silica and largely crystalline hafnia", "design": {"dopant": "Sn", "codopant": "Li", "share": 50, "cations": 4}, "added_cations_1e14_per_cm2": {"Li": 1.81, "Sn": 1.81}, "method": "Learned potentials made this structure. NEP89 quenched the two films, and PET-MAD relaxed them, and then, with every mass set to 25 u, melted the middle of the stack at 5000 K, held it at 3200 K for 4.5 ps, cooled it to 1400 K in 9 ps and then to 100 K, and relaxed it. r²SCAN at 500 eV (PAW, Γ point, dipole correction) then relaxed it for up to 12 steps, towards 0.12 eV/Å. Atoms tagged 0 stayed where the potentials put them, and those tagged 2 moved as one body. The undoped stacks' and crystalline oxides' values were calculated beforehand in the DFT code, with the same PAW files. A threshold shift is the vacuum step of a blank, which is the same stack with a layer of HfO₂, less this stack's. The blank's layer has as many cations as this one. What HSE06 adds to the blank is taken from a blank with eight. No cell was tested for whether bonds still join the silica to the hafnia.", "check_against_measurements": "At this dose the method failed its check. With La, Al and Y, mean shifts from the blank were 0.165 V off, where predicting no shift gives 0.166, though the three came out in the measured order. From the stack with no layer, which wasn't the check's zero, they were 0.05 V off. The measured values were interpolated or scaled from other doses, and the other elements and quantities are unchecked at this one. No measured shift was compared for Li. No measured shift was compared for Sn.", "limits": "There is no silicon channel, gate metal or fixed charge, and the layer was put at the interface by hand. The potentials have no explicit long-range electrostatics. PET-MAD's energies favour large dipoles more than r²SCAN's do, so it probably exaggerates differences between layers. The slab's free faces can set its gap. The melt's height is fixed by an assumed volume for each oxide, which the added thickness mostly repeats.", "note": "This is one small glass. Its step scatters from glass to glass by 0.6 to 1.2 V, depending on the layer, so only the mean of many is a prediction. A state's shares are as the DFT code divides it among the atoms, and another division would give other shares.", "zero_of_the_shifts": "The blank only adds HfO₂ to HfO₂, which should shift nothing, yet its vacuum step lies 0.21 ± 0.05 V from that of the stack with no layer, for an unknown cause. So the zero of these shifts is unsure by about that much, and those from the blank were mostly more negative than the measured ones.", "threshold_shift_of_all_cells_V": {"mean": -0.306, "standard_error": 0.077, "cells": 124, "mean_from_the_stack_with_no_layer": -0.094}, "r2SCAN": {"vacuum_step_hafnia_less_silica_eV": -1.141, "slab_gap_eV": 3.092, "highest_filled_state_shares": {"O": 0.93, "Si": 0.05, "Hf": 0.0, "Li": 0.02, "Sn": 0.0}, "lowest_empty_state_shares": {"O": 0.58, "Si": 0.02, "Hf": 0.12, "Li": 0.0, "Sn": 0.28}, "threshold_shift_V": 0.627, "largest_force_left_eV_per_angstrom": 0.138, "dopants": {"Li": {"effective_coordination_number": 2.16, "oxygen_bond_angstrom": 1.83, "share_of_its_oxygens_on_Si": 0.75, "share_of_its_oxygens_on_Hf": 0.5}, "Sn": {"effective_coordination_number": 5.12, "oxygen_bond_angstrom": 2.022, "share_of_its_oxygens_on_Si": 0.1, "share_of_its_oxygens_on_Hf": 0.9}}, "Si_O_Si_bridges": 43, "oxygens_on_one_Si": 10, "O_O_bonds": 0}, "structure_from_the_learned_potentials": {"cell_angstrom": [10.5, 10.5, 28.0], "elements": "O O O Si O O Si O O Si Si Si O O Si Si O Si O Si O Si Si Si O O Si O Si O O O Si Si O O Si O O Si O O Si O O O O O O O O O O Si O Si Si O O Si O O O O O O O O Si O O O O Hf Hf O O O O O O O O Hf Hf O O Hf O O O Hf O O O O Hf Hf O O O O Hf O Hf O O O Hf O Hf Hf O O O O O Hf Hf Hf O O O Hf Hf O O Hf O Hf O O O Hf O Hf O O O O Hf O Hf O O O Li Li O Sn O O Sn", "tags": "011011110011110001000010000011011101011110111101000011001110011110001010212112212221211212111111112222111222212212111221122122111222221121122211111111111", "positions_angstrom": [[9.99, 1.163, 5.623], [4.059, 9.507, 13.295], [0.858, 8.721, 11.628], [6.334, 0.602, 7.413], [10.187, 8.192, 9.545], [7.264, 3.992, 13.008], [8.054, 3.179, 11.868], [8.51, 8.493, 15.777], [8.33, 4.993, 8.115], [7.31, 4.896, 9.38], [0.986, 1.618, 9.16], [6.085, 9.247, 9.586], [6.626, 9.92, 12.882], [0.885, 2.802, 10.347], [10.016, 8.405, 8.004], [2.273, 7.023, 7.233], [2.165, 5.665, 6.335], [7.641, 7.239, 11.399], [5.89, 4.426, 8.699], [10.462, 2.546, 6.412], [2.137, 4.033, 8.404], [7.879, 7.685, 6.19], [2.979, 4.43, 12.459], [8.198, 4.75, 6.499], [9.816, 9.944, 7.503], [5.176, 10.099, 6.861], [4.969, 8.501, 7.083], [7.59, 0.715, 6.394], [4.472, 2.096, 13.715], [7.063, 6.107, 10.385], [8.616, 7.689, 7.627], [4.186, 3.529, 13.036], [0.57, 2.63, 11.894], [0.137, 7.412, 10.861], [2.608, 6.528, 8.758], [7.86, 3.709, 10.358], [9.007, 10.452, 6.178], [1.652, 3.48, 12.787], [3.061, 4.695, 10.852], [8.002, 0.284, 12.649], [9.124, 9.956, 11.833], [3.49, 7.952, 6.638], [3.776, 6.151, 14.788], [9.246, 7.016, 11.595], [0.23, 0.352, 9.935], [2.457, 6.276, 15.732], [8.546, 9.016, 5.426], [9.626, 3.184, 12.296], [6.987, 0.029, 8.778], [0.841, 7.789, 7.282], [8.214, 6.169, 5.656], [1.482, 3.083, 6.051], [7.018, 7.286, 12.882], [5.111, 10.188, 12.309], [6.249, 7.796, 6.345], [5.566, 3.624, 7.3], [2.128, 5.232, 9.616], [8.632, 0.534, 14.085], [2.458, 1.214, 8.831], [2.477, 4.132, 6.819], [10.492, 2.224, 7.995], [7.605, 1.617, 11.845], [7.207, 8.534, 10.477], [5.029, 9.927, 10.672], [3.122, 5.803, 13.301], [5.664, 2.043, 7.613], [4.088, 3.887, 6.672], [4.992, 8.235, 8.672], [0.168, 10.219, 11.405], [6.736, 4.058, 6.252], [0.904, 6.003, 10.502], [9.41, 3.754, 6.069], [3.604, 0.404, 20.56], [6.321, 1.572, 16.669], [2.192, 5.66, 21.045], [10.282, 9.957, 17.531], [4.906, 2.145, 18.007], [8.812, 2.162, 22.525], [8.814, 9.158, 22.526], [2.286, 5.463, 18.868], [1.077, 0.411, 20.76], [6.328, 3.912, 20.76], [0.755, 9.162, 22.572], [1.217, 2.162, 17.253], [10.108, 0.41, 22.152], [10.109, 2.094, 18.481], [8.138, 5.678, 18.564], [2.193, 9.16, 21.046], [7.55, 2.094, 18.848], [8.813, 5.662, 22.527], [0.307, 1.504, 15.602], [9.76, 10.286, 15.506], [3.422, 8.404, 16.926], [4.871, 1.285, 12.366], [3.277, 1.319, 14.472], [5.089, 0.012, 16.222], [4.744, 7.589, 18.264], [8.689, 3.769, 18.225], [8.856, 7.405, 20.568], [3.563, 9.158, 22.518], [8.856, 0.406, 20.569], [0.754, 2.161, 22.573], [3.477, 9.836, 15.225], [1.248, 9.336, 15.311], [6.647, 4.296, 14.861], [6.329, 0.413, 20.76], [3.603, 3.908, 20.562], [1.075, 3.91, 20.757], [4.856, 7.41, 22.147], [0.194, 7.198, 17.434], [7.444, 9.162, 21.053], [2.191, 2.162, 21.045], [4.915, 5.538, 18.395], [6.002, 2.161, 22.573], [6.418, 7.596, 17.128], [5.722, 2.299, 14.795], [7.402, 3.419, 16.559], [4.856, 0.41, 22.146], [10.108, 3.91, 22.151], [8.866, 0.467, 18.546], [2.479, 2.105, 18.962], [1.078, 7.41, 20.759], [6.329, 7.412, 20.762], [3.806, 3.944, 18.487], [4.856, 3.91, 22.146], [6.003, 5.66, 22.574], [10.357, 4.166, 17.124], [6.807, 7.662, 14.86], [7.571, 5.97, 15.299], [7.443, 2.162, 21.052], [3.561, 2.159, 22.516], [3.563, 5.662, 22.517], [0.756, 5.659, 22.572], [10.108, 7.41, 22.151], [7.99, 9.107, 18.877], [8.366, 7.551, 17.722], [3.605, 7.406, 20.56], [5.125, 9.397, 18.909], [8.061, 0.574, 16.688], [8.853, 3.909, 20.569], [7.443, 5.661, 21.054], [6.002, 9.163, 22.573], [3.807, 0.322, 18.486], [4.837, 4.988, 15.211], [4.71, 7.511, 14.824], [2.476, 0.453, 16.925], [3.918, 1.0, 9.743], [1.486, 1.67, 14.148], [0.74, 1.011, 12.359], [1.433, 8.825, 17.303], [2.474, 3.732, 16.896], [2.283, 9.356, 19.002], [1.316, 5.499, 17.139]]}, "structure_after_r2SCAN": {"cell_angstrom": [10.5, 10.5, 28.0], "elements": "O O O Si O O Si O O Si Si Si O O Si Si O Si O Si O Si Si Si O O Si O Si O O O Si Si O O Si O O Si O O Si O O O O O O O O O O Si O Si Si O O Si O O O O O O O O Si O O O O Hf Hf O O O O O O O O Hf Hf O O Hf O O O Hf O O O O Hf Hf O O O O Hf O Hf O O O Hf O Hf Hf O O O O O Hf Hf Hf O O O Hf Hf O O Hf O Hf O O O Hf O Hf O O O O Hf O Hf O O O Li Li O Sn O O Sn", "tags": "011011110011110001000010000011011101011110111101000011001110011110001010212112212221211212111111112222111222212212111221122122111222221121122211111111111", "positions_angstrom": [[9.99, 1.163, 5.623], [3.933, 9.641, 13.008], [0.781, 8.687, 11.645], [6.334, 0.602, 7.413], [10.165, 8.16, 9.54], [7.349, 4.016, 12.942], [8.1, 3.172, 11.802], [8.368, 8.375, 15.602], [8.33, 4.993, 8.115], [7.31, 4.896, 9.38], [1.104, 1.612, 9.052], [6.057, 9.269, 9.556], [6.565, 9.956, 12.63], [0.954, 2.732, 10.286], [10.016, 8.405, 8.004], [2.273, 7.023, 7.233], [2.165, 5.665, 6.335], [7.562, 7.217, 11.394], [5.89, 4.426, 8.699], [10.462, 2.546, 6.412], [2.137, 4.033, 8.404], [7.879, 7.685, 6.19], [2.938, 4.454, 12.408], [8.198, 4.75, 6.499], [9.816, 9.944, 7.503], [5.176, 10.099, 6.861], [4.969, 8.501, 7.083], [7.59, 0.715, 6.394], [4.424, 2.146, 13.663], [7.004, 6.082, 10.385], [8.616, 7.689, 7.627], [4.134, 3.634, 13.11], [0.6, 2.583, 11.82], [0.082, 7.381, 10.866], [2.608, 6.528, 8.758], [7.924, 3.722, 10.308], [9.007, 10.452, 6.178], [1.645, 3.467, 12.719], [3.059, 4.672, 10.803], [7.978, 0.237, 12.381], [9.084, 10.07, 11.407], [3.49, 7.952, 6.638], [3.745, 6.327, 14.564], [9.175, 7.012, 11.584], [0.548, 0.237, 9.798], [2.533, 6.184, 15.622], [8.546, 9.016, 5.426], [9.662, 3.137, 12.221], [6.987, 0.029, 8.778], [0.841, 7.789, 7.282], [8.214, 6.169, 5.656], [1.482, 3.083, 6.051], [6.926, 7.228, 12.869], [5.054, 10.33, 12.129], [6.249, 7.796, 6.345], [5.566, 3.624, 7.3], [2.111, 5.233, 9.6], [8.698, 0.289, 13.789], [2.561, 1.352, 8.563], [2.477, 4.132, 6.819], [10.492, 2.224, 7.995], [7.568, 1.656, 11.765], [7.112, 8.505, 10.474], [4.987, 10.095, 10.496], [3.038, 5.896, 13.141], [5.664, 2.043, 7.613], [4.088, 3.887, 6.672], [4.992, 8.235, 8.672], [0.197, 10.195, 11.259], [6.736, 4.058, 6.252], [0.873, 5.98, 10.496], [9.41, 3.754, 6.069], [3.557, 0.222, 20.298], [6.32, 1.484, 16.545], [2.144, 5.478, 20.783], [10.245, 9.753, 17.308], [4.865, 1.995, 17.86], [8.765, 1.98, 22.263], [8.767, 8.976, 22.264], [2.254, 5.333, 18.625], [1.029, 0.229, 20.498], [6.28, 3.73, 20.498], [0.707, 8.98, 22.31], [1.163, 2.007, 17.023], [10.061, 0.228, 21.89], [10.06, 1.913, 18.249], [8.07, 5.49, 18.402], [2.145, 8.978, 20.784], [7.494, 1.893, 18.587], [8.766, 5.48, 22.265], [0.224, 1.326, 15.402], [9.703, 10.089, 15.28], [3.41, 8.324, 16.792], [4.888, 1.434, 12.284], [3.246, 1.311, 14.36], [5.03, -0.047, 16.084], [4.618, 7.402, 18.169], [8.68, 3.599, 18.046], [8.808, 7.223, 20.306], [3.515, 8.976, 22.256], [8.809, 0.224, 20.307], [0.707, 1.98, 22.311], [3.456, 9.75, 14.999], [1.218, 9.16, 15.065], [6.732, 4.293, 14.765], [6.281, 0.231, 20.498], [3.556, 3.726, 20.3], [1.028, 3.728, 20.495], [4.808, 7.228, 21.885], [0.153, 7.017, 17.164], [7.397, 8.98, 20.791], [2.143, 1.98, 20.783], [4.88, 5.323, 18.142], [5.955, 1.979, 22.312], [6.307, 7.401, 16.988], [5.651, 2.372, 14.758], [7.417, 3.303, 16.405], [4.808, 0.228, 21.884], [10.061, 3.728, 21.889], [8.831, 0.263, 18.287], [2.417, 1.933, 18.702], [1.03, 7.228, 20.497], [6.282, 7.23, 20.5], [3.762, 3.755, 18.251], [4.808, 3.728, 21.884], [5.955, 5.478, 22.312], [10.331, 4.016, 16.932], [6.671, 7.455, 14.866], [7.752, 5.87, 15.329], [7.395, 1.98, 20.79], [3.514, 1.977, 22.254], [3.516, 5.48, 22.255], [0.708, 5.478, 22.31], [10.061, 7.228, 21.889], [7.929, 8.926, 18.615], [8.301, 7.328, 17.503], [3.558, 7.224, 20.299], [5.076, 9.201, 18.742], [8.046, 0.451, 16.426], [8.806, 3.727, 20.307], [7.396, 5.479, 20.792], [5.955, 8.981, 22.311], [3.774, 0.118, 18.21], [5.121, 5.468, 14.86], [4.485, 7.793, 14.595], [2.403, 0.296, 16.686], [4.072, 1.176, 9.392], [1.447, 1.483, 14.013], [0.729, 0.964, 12.259], [1.4, 8.652, 17.043], [2.435, 3.587, 16.631], [2.202, 9.192, 18.762], [1.288, 5.34, 16.901]]}, "run_times": ["melt and quench of 2 cells with the learned potential PET-MAD, 64 runs (153 atoms): 2,410 to 6,810 s each on 4 vCPUs (AMD EPYC, Intel Xeon).", "r²SCAN relaxation, 128 runs (153 atoms): 100 to 807 s each on 16 vCPUs (AMD EPYC, Intel Xeon).", "HSE06 single point, 4 runs (153 atoms): 536 to 932 s each on 16 vCPUs (AMD EPYC, Intel Xeon)."]}